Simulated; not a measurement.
{"formula": "LaRhGeSi2", "space_group": "I4mm", "property": "orbital make-up of the electronic states", "method": {"name": "r²SCAN, with Löwdin's projections of the states", "program": "our DFT code", "known_error": "In our tests on 61 crystals, our DFT code and VASP agreed within 0.05 eV on a centre and 1 point on a share nine times in ten, but another choice of orbitals often changes a share by 10 to 60% of itself, and typically moves a centre by 0.1 eV, or by 0.3 for an early metal's d and 0.7 for a metal's p."}, "notes": ["Our DFT code projects the states on free atoms' orbitals, made orthogonal by Löwdin's method, and our own script averages over energy, so counts and shares are approximate.", "A shell's centre is the mean energy of the middle 80% of its filled states, over all its element's atoms, and its marks are the means around their 10% and 90% points. Its count includes its share of the bonds, so a formally empty shell has one too.", "Energies are from the Fermi level, and states are counted down to −12 eV, or −17 for La 5d, Ge 4s, Ge 4p and Si 3p. A shell may have gaps between its marks, so its centre is a mean and needn't be a level. Weight in a distant band can pull a mark far out, and the centre too.", "Densities of states are of both spins, and are converged to about 5%, except beside narrow peaks and in dips. Those at the Fermi level are averaged over about 0.1 eV, so beside a steep edge they take in its tail.", "The rest of the states lies in shells that aren't named, such as most elements' outer s, or in no orbital, as between the atoms. Most metals' empty p shells aren't projected on, so their neighbours' counts and shares take in part of that weight.", "The d shell of La is wide enough to take in part of the neighbours' states, so its weight in the filled states and at the Fermi level can be too high.", "The f shell of La is empty in the free atom, so its count is mixed in from other states, and its weight in the filled states and at the Fermi level depends much on the projection."], "values": {"filled_shells": {"La 5d": {"electrons_per_atom": 2.2, "centre_eV": -3.26, "lower_mark_eV": -8.7, "upper_mark_eV": -0.8}, "La 4f": {"electrons_per_atom": 0.2, "centre_eV": -1.9, "lower_mark_eV": -5.9, "upper_mark_eV": -0.2}, "Rh 4d": {"electrons_per_atom": 8.4, "centre_eV": -3.49, "lower_mark_eV": -5.5, "upper_mark_eV": -1.7}, "Ge 4s": {"electrons_per_atom": 1.3, "centre_eV": -8.82, "lower_mark_eV": -11.3, "upper_mark_eV": -4.3}, "Ge 4p": {"electrons_per_atom": 2.7, "centre_eV": -3.52, "lower_mark_eV": -8.0, "upper_mark_eV": -1.0}, "Si 3p": {"electrons_per_atom": 2.5, "centre_eV": -3.79, "lower_mark_eV": -8.0, "upper_mark_eV": -1.1}}, "states_at_the_fermi_level_per_eV_per_atom": 0.33, "mean_states_per_eV_per_atom_in_ranges_from_the_fermi_level": {"−1.5 to 0 eV": 0.38, "−0.3 to 0 eV": 0.3, "0 to 0.3 eV": 0.34, "0 to 1.5 eV": 0.34}, "shares_at_the_fermi_level_percent": {"Si 3p": 21, "Ge 4p": 21, "Rh 4d": 17, "La 5d": 17, "La 4f": 7, "Ge 4s": 1, "the rest": 15}, "states_at_the_fermi_level_per_eV_per_atom_of_its_element": {"La 5d": 0.28, "La 4f": 0.11, "Rh 4d": 0.29, "Ge 4s": 0.015, "Ge 4p": 0.35, "Si 3p": 0.18}}, "structure": {"cell": {"a": 4.312, "c": 10.027}, "sites": [["La", "2a", 0, 0, 0], ["Rh", "2a", 0, 0, 0.3371], ["Ge", "2a", 0, 0, 0.5838], ["Si", "4b", 0, 0.5, 0.2384]], "relaxed_in": "r²SCAN", "starting_structure": "a calculated one from the Open Quantum Materials Database"}, "ground_state": {"method": "r²SCAN", "program": "our DFT code", "energy_above_hull_meV_per_atom": 0, "magnetic_order": "none"}, "notes_on_the_results": {"notes": ["Within 1.5 eV of the Fermi level the density of states, per eV and atom and averaged over about 0.1 eV, is highest (0.63) at the lower end of that range. Within 1.5 eV of the Fermi level it is lowest (0.24) at +0.90 eV."]}, "run_times": {"this_property": ["Our DFT code, r²SCAN single point with density of states (5 atoms, 9×9×9 k-mesh, 17×17×17 k-mesh for the density of states): 41 s on 4 vCPUs (AMD EPYC)."]}}